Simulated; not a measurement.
{"formula": "CaMgSi2O6", "space_group": "C2/c", "property": "electronic permittivity and Born charges", "method": {"name": "HSE06 perturbation theory, with the ions held, on the structure from r²SCAN", "program": "dft", "known_error": "In our tests of HSE06 on 19 crystals without moments, the electronic permittivity was typically 2% from the measured one, and at worst 35% too low."}, "notes": ["The indices and the reflectance, at normal incidence, hold well below the gap and above the vibrations, and the polarisability is by Clausius and Mossotti's relation. A single permittivity is a mean over directions, and the single index and the reflectance follow from the mean electronic permittivity. The principal indices are listed lowest first, and the birefringence is their spread.", "Tensors have x along a and y in the plane of a and b, and a Born tensor is that of the atom at its site's listed position, with a row for each direction of the field. An element's sites are numbered in the structure's order.", "The structure's stability wasn't tested in HSE06.", "The remaining notes are on the crystal's structure and ground state.", "The gap in r²SCAN is typically 20 to 30% too narrow, by our tests."], "caution": "The crystal's structure or ground state is in some doubt; see the notes after the results.", "values": {"electronic_permittivity": 2.78, "refractive_index": 1.67, "principal_refractive_indices": [1.653, 1.662, 1.687], "birefringence": 0.034, "reflectance_below_the_gap": 0.063, "electronic_polarisability_Å3_per_formula_unit": 9.77, "electronic_permittivity_tensor": [[2.75, 0, 0.04], [0, 2.76, 0], [0.04, 0, 2.83]], "born_charges_e": [{"site": "Ca", "mean": 2.42, "tensor": [[2.39, 0, 0.16], [0, 2.37, 0], [0.15, 0, 2.51]]}, {"site": "Mg", "mean": 2.16, "tensor": [[2.21, 0, 0.08], [0, 2.2, 0], [0.06, 0, 2.06]]}, {"site": "Si", "mean": 3.18, "tensor": [[3.02, -0.16, -0.05], [0.13, 3.08, -0.04], [-0.03, -0.05, 3.43]]}, {"site": "O1", "mean": -1.8, "tensor": [[-2.16, 0.02, -0.18], [-0.11, -1.62, -0.03], [-0.19, 0.01, -1.61]]}, {"site": "O2", "mean": -1.79, "tensor": [[-1.61, 0.33, -0.17], [0.31, -1.97, 0.12], [-0.16, 0.04, -1.78]]}, {"site": "O3", "mean": -1.88, "tensor": [[-1.55, -0.2, 0.27], [-0.19, -1.78, 0.56], [0.28, 0.63, -2.33]]}]}, "measured": ["Measured: refractive index 1.66 (powder, white light).", "Measured: refractive index 1.67 (diopside, at 589 nm, single value).", "Measured: refractive index 1.65 (diopside, at 589 nm, single value listed).", "Measured: size of the birefringence 0.031 (diopside, at 589 nm).", "Measured: size of the birefringence 0.029 (diopside, at 589 nm).", "Measured: size of the birefringence 0.03 (diopside, at 589 nm)."], "structure": {"cell": {"a": 9.759, "b": 8.907, "c": 5.26, "beta": 105.99}, "sites": [["Ca", "4e", 0, 0.1993, 0.25], ["Mg", "4e", 0, 0.5913, 0.25], ["Si", "8f", 0.2136, 0.0935, 0.7691], ["O", "8f", 0.1156, 0.4123, 0.1425], ["O", "8f", 0.1382, 0.2505, 0.6799], ["O", "8f", 0.1494, 0.0174, 0.0028]], "relaxed_in": "r²SCAN", "starting_structure": "a measured one from the Crystallography Open Database"}, "ground_state": {"method": "r²SCAN", "program": "dft", "energy_above_hull_meV_per_atom": 0, "magnetic_order": "none"}, "notes_on_the_results": {"notes": ["The remaining notes are on the crystal's structure and ground state.", "Learned potentials relaxed some other structures of this formula and put them higher, and DFT didn't calculate them, so one may still be lower."]}, "run_times": {"this_property": ["HSE06 single point (20 atoms, 12 k-points): 28 s on 16 vCPUs (Intel Xeon).", "HSE06 DFPT permittivity and Born charges with their ground state (20 atoms, 12 k-points): 1.9 min on 16 vCPUs (AMD EPYC).", "Together these used 38 vCPU-minutes."]}}